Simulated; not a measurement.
{"film": "amorphous InGaZnO₄ of low density (5.24 g/cm³)", "defect": "an oxygen vacancy", "method": "Plane-wave PAW DFT in VASP 6.6.1, with the potentials In_d, Ga_d_GW, Zn, O and H, at 450 eV, in a periodic amorphous cell of about 72 metal atoms, made self-consistent at the one k-point (¼, ¼, ¼). Each run begins with a rough one in PBEsol, which in a charged cell gives a BRMIX warning, as it starts from neutral atoms. Every run is a single point at a structure that r²SCAN relaxed in our DFT code, in a cell that a learned potential had quenched. A defect's structure is a minimum from a search about one site. It needn't be the lowest there, nor its charge the stable one. The cell has one defect for about 100 O, and a uniform background cancels any charge. Its O are matched to the perfect film's by the least movement, which also names any vacant site, and a distance from the defect is from the nearest of that site and its H. r²SCAN and LAK are meta-GGAs, and HSE06 is a screened hybrid. A quadrupole coupling, as NMR sees it, is C_Q = eQV_zz/h, where V_zz is the largest principal value in size of the electric field gradient at the nucleus, with the atoms at rest and no spin. η is that tensor's asymmetry, from 0 to 1, and near 1 the sign of C_Q means little. Q is 2.85783 for ²H, −25.58 for ¹⁷O, 772 for ¹¹⁵In, 107 for ⁷¹Ga and 122 for ⁶⁷Zn, in mb (Pyykkö, Mol. Phys. 116, 1328, 2018), the last good to 8%. The cores are frozen, so their polarisation is left out. The atoms described are any H, any hydroxyl's O, the nearest metal to any H on metal and, where electrons are trapped, the nearby metal or pair of metals whose spheres gain most s electrons in r²SCAN. Beside an H, those must also match the metals that hold the electrons in our DFT code. If that leaves no O or no metal, the most changed one is added, which is that within 4 Å whose 1s level the defect moves most, up or down. In, Ga and Zn count as bonded to O within 2.65, 2.35 and 2.5 Å, and to H within 2.45, 2.2 and 2.25, and H to O within 1.3.", "film's_making": "The film is modelled by 8 cubic, periodic and stoichiometric cells of 168 atoms, with no surface and no hydrogen of their own. A learned potential cooled each from a melt, at 10 K/ps from 1,900 to 700 K, in a swollen box that it then released, which left it less dense, with wider voids. r²SCAN relaxed the cells to zero pressure, though a cube keeps a shear stress of about 1 GPa, and aged them: it put a vacancy (neutral, and +2) or a proton at each O, or a hydride beside each metal atom, relaxed, undid that and relaxed again, and kept any form that was over 0.04 eV lower with no O–O or metal–metal bond. A wider search can still find lower ones. A sputtered or ALD film isn't made so, and its structure may differ.", "known_errors": "Against PySCF's r²SCAN with all electrons in 11 small molecules, the gradients at In, Ga and Zn were on average 10 to 12% too small with the usual potentials, and 2 to 4% with semicore ones, which free the next s and p shells. With either they were about 4% too small at O, and 3% too large at H. In four cells of amorphous InGaZnO₄, semicore potentials raised In's by 10%, Ga's by 9% and Zn's by 4%. No value here is corrected for that. In five defects' cells with the usual potentials, a cutoff of 600 eV or four k-points moved an element's in r²SCAN by under 1% on average. No larger cell was tried, and no second code has repeated a film.", "lab_check": "Against seven measured couplings of Zn, Ga and O in crystalline oxides and hydroxides, r²SCAN's median miss was 20%, which misses our bar of 15%, LAK's 20% and HSE06's 18%. r²SCAN's were 20 to 26% too small at three Ga, 43% at the one Zn, and up to 17% too large at three O. With semicore potentials, which we tried afterwards, its median miss was 18%. We found none at In or H, or in a film.", "series": "Quadrupole couplings: oxygen vacancies in amorphous InGaZnO₄ of low density (5.24 g/cm³)", "cell": {"name": "cell 1, site 125", "atoms_with_no_defect": "In24 Ga24 Zn24 O96", "side_Å": 13.43, "film's_density_g/cm³": 5.24}, "charge": "+2", "metals_about_the_vacant_site_in_the_perfect_film": "GaZn2", "atoms_within_4_Å_of_the_defect_or_described_below,_by_their_numbers_in_this_cell,_xyz_in_Å": "the vacant site: 0.00 0.00 0.00; Zn 56: 0.66 -1.85 0.63; O 111: 2.30 -0.98 0.30; O 102: -1.22 -0.42 -2.36; O 159: 1.53 2.06 0.80; O 100: -0.31 -2.91 -0.76; Zn 62: -2.72 -0.44 -1.31; O 156: -0.57 -2.61 1.87; O 136: 0.08 2.79 -1.69; O 114: 1.27 -0.81 -2.91; Zn 53: 3.12 0.93 0.66; Zn 66: -0.18 -2.10 -2.61; In 8: 0.06 1.13 -3.19; Ga 44: 1.74 2.83 -0.85; Zn 68: 2.93 -0.58 -1.78; O 112: 2.90 1.48 -1.42; O 154: -2.07 0.00 3.03; O 108: -3.66 -0.36 0.22; Ga 27: 1.02 3.05 2.22", "about_this_form": ["The film doesn't go back once this defect is undone, so its changes include a lasting rearrangement."], "nuclei": [{"nucleus": "¹⁷O of atom 156", "is": "the most changed O within 4 Å", "neighbours_(and_how_many_O_each_metal_has)": "Zn at 1.90 Å (3 O), Ga at 1.96 Å (5 O), In at 2.23 Å (5 O), In at 2.49 Å (5 O)", "from_the_defect_Å": 3.26, "in_the_perfect_film": "Ga at 1.87 Å (4 O), Zn at 1.89 Å (4 O), In at 2.12 Å (5 O)", "moved_from_there_Å": 0.42, "in_the_perfect_film_in_r²SCAN": {"C_Q_MHz": 4.73, "η": 0.15}, "C_Q_MHz": {"r²SCAN": 1.9, "LAK": 1.81, "HSE06": 1.95}, "η": {"r²SCAN": 0.43, "LAK": 0.41, "HSE06": 0.41}}, {"nucleus": "⁶⁷Zn of atom 56", "is": "the most changed metal within 4 Å", "neighbours": "O at 1.89, 1.90 and 1.99 Å; nearest metal In at 3.30 Å", "from_the_defect_Å": 2.07, "in_the_perfect_film": "O at 1.89, 1.93, 1.96 and 2.05 Å; nearest metal Zn at 3.06 Å", "moved_from_there_Å": 0.19, "in_the_perfect_film_in_r²SCAN": {"C_Q_MHz": 23.0, "η": 0.36}, "C_Q_MHz": {"r²SCAN": 47.2, "LAK": 47.7, "HSE06": 48.0}, "η": {"r²SCAN": 0.59, "LAK": 0.57, "HSE06": 0.66}}], "other_atoms_within_4_Å": {"columns": "the atom (and its neighbours), its distance from the defect in Å, C_Q in MHz in the perfect film in r²SCAN, the same here in r²SCAN, LAK and HSE06, and η here in r²SCAN", "rows": ["O 111 (InZn3, was In2Zn) 2.52 4.85 -3.53 -3.33 3.62 0.97", "O 102 (InZn3) 2.69 1.98 3.48 3.36 3.54 0.50", "O 159 (Ga2Zn) 2.69 4.80 4.97 4.60 5.10 0.25", "O 100 (In2Zn2) 3.02 -3.23 -2.43 2.38 2.55 0.99", "Zn 62 (3 O) 3.05 50.1 -50.9 -50.5 -54.2 0.79", "O 136 (InGa2) 3.26 5.55 6.60 6.27 6.72 0.08", "O 114 (InGaZn2) 3.28 1.97 1.16 1.25 1.18 0.30", "Zn 53 (4 O) 3.32 20.5 -22.3 -22.6 -23.2 0.94", "Zn 66 (4 O) 3.36 36.0 25.2 25.5 -26.4 0.99", "In 8 (5 O, was 6 O) 3.39 207 -253 -250 -269 0.43", "Ga 44 (4 O) 3.43 18.8 -8.2 -8.2 -8.4 0.83", "Zn 68 (5 O, was 4 O) 3.48 -25.7 -13.5 -13.7 -14.0 0.43", "O 112 (InGaZn2) 3.55 2.59 4.39 4.10 4.59 0.67", "O 154 (In2Zn) 3.67 5.07 5.02 4.55 5.24 0.51", "O 108 (InGaZn) 3.69 4.99 4.53 4.05 4.73 0.52", "Ga 27 (4 O) 3.91 22.2 24.1 24.1 24.9 0.70"]}, "run_times": ["r²SCAN ground state, with core levels and field gradients, in VASP, 2 runs (167 to 168 atoms): 872 to 1,159 s each on 16 vCPUs (AMD EPYC).", "LAK ground state, with core levels and field gradients, in VASP (167 atoms): 1,075 s on 16 vCPUs (AMD EPYC).", "HSE06 ground state, with core levels and field gradients, in VASP (167 atoms): 1,978 s on 16 vCPUs (Intel Xeon)."]}